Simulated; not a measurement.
{"formula": "Cs4Rb2ZnFeO5", "space_group": "Cm", "property": "band gap", "method": {"name": "HSE06, without phonons or spin–orbit coupling", "program": "dft", "known_error": "In our tests on 44 magnetic insulators of 3d metals, HSE06 missed the measured gap, mostly an edge of absorption, by 0.7 eV on average, and was usually too wide."}, "notes": ["Whether the gap is direct is judged in the zone of the magnetic cell, which is twice as large as the crystal's primitive cell and folds its bands.", "The remaining notes are on the crystal's structure and ground state.", "r²SCAN+U can choose the wrong magnetic order, or give one to a crystal that really has none."], "values": {"band_gap_eV": 2.45, "gap_type": "indirect", "least_direct_gap_eV": 2.5, "sizes_of_the_largest_moments_within_atomic_spheres_μB": {"Fe": 3.27, "O": 0.14}}, "structure": {"cell": {"a": 7.246, "b": 12.239, "c": 7.141, "beta": 93.13}, "sites": [["Cs", "2a", 0, 0, 0], ["Cs", "2a", 0.324, 0, 0.6289], ["Cs", "4b", 0.1533, 0.259, 0.3116], ["Rb", "4b", 0.1618, 0.2791, 0.8137], ["Zn", "2a", 0.4649, 0, 0.1185], ["Fe", "2a", 0.853, 0, 0.5078], ["O", "2a", 0.6618, 0, 0.3125], ["O", "4b", 0.3703, 0.1336, 0.0277], ["O", "4b", 0.4508, 0.3684, 0.6017]], "relaxed_in": "r²SCAN+U (U = 2.5 eV on Fe)", "starting_structure": "a calculated one from the Open Quantum Materials Database"}, "ground_state": {"method": "r²SCAN+U", "program": "dft", "energy_above_hull_meV_per_atom": 4, "band_gap_eV": 1.97, "magnetic_order": "antiferromagnetic"}, "notes_on_the_results": {"notes": ["The remaining notes are on the crystal's structure and ground state.", "The spins lie 7.1 Å or more apart and hardly couple, so they would be paramagnetic at all but the lowest temperatures."]}, "run_times": {"this_property": ["HSE06 single point with band energies, 2 runs (26 atoms, 12 k-points, bands at 6 k-points, spin-polarised): 74 to 79 s each on 32 vCPUs (Intel Xeon).", "PBEsol+U single point, 2 runs (26 atoms, 4 k-points, spin-polarised): 20 to 22 s each on 4 vCPUs (Intel Xeon).", "PBEsol+U search for the lowest filling of the orbitals (26 atoms, 4 k-points, spin-polarised, light settings): 25 s on 4 vCPUs (Intel Xeon).", "Together these used 86 vCPU-minutes."]}}